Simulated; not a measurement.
{"series": "Pd adatoms on Ge(100), with different endings", "what_changes": "the surface's ending", "about": "These values are gathered from the members' own records, and the series may have further members that aren't given here. A pair of members is compared in the methods that have both. The methods disagree on it if two put it in opposite orders, each by more than any stated margin, and it's otherwise too close to tell if one is within that margin. Signs are counted likewise. A percentage is null where the mean size is within the margin. Agreement between methods doesn't show that they're right.", "quantities": [{"quantity": "adsorption energy, in eV", "methods_and_checks": ["Plane-wave PAW in the DFT code. Sites and paths were searched on a learned potential that was corrected to each member's first method, and were converged in every semilocal one, while any hybrid's values are single points. An adsorption energy is from the clean slab and the free atom, and is negative where the atom binds. Against 26 measured adsorption energies of metal atoms, nearly all on metals, r²SCAN+rVV10's median error is 26% (0.53 eV; always guessing the measured median gives 15%), and it binds too strongly in 21. That misses our mark of 10%."], "members": [{"member": "Ge(100)-(2×1), with one H on each dimer atom", "note": "Its own record lists a doubt, and the adatom is only metastable on the surface. A rearranged structure has an adsorption energy of -3.56 eV in r²SCAN+rVV10. Its lowest site leaves the surface's caps whole. One or two starts with the atom inside the surface's bonds to H gave no converged structure with such a bond open, which doesn't rule out a lower one.", "r²SCAN+rVV10": -3.392, "rev-vdW-DF2": -3.048, "HSE06+D3(BJ)": -2.985}, {"member": "bare Ge(100), with buckled dimers (p(2×2))", "note": "Its own record lists a doubt, and the adatom is only metastable on the surface. A rearranged structure has an adsorption energy of -4.48 eV in r²SCAN+rVV10.", "r²SCAN+rVV10": -3.781, "rev-vdW-DF2": -3.522, "PBEsol": -3.976, "HSE06+D3(BJ)": -3.259}], "agreement": {"margin": 0.02, "all methods": {"on_each_member's_sign": {"agree": 2, "disagree": 0}, "on_each_pair's_order": {"agree": 1, "disagree": 0}}, "rev-vdW-DF2 against r²SCAN+rVV10": {"on_each_member's_sign": {"agree": 2, "disagree": 0}, "on_each_pair's_order": {"agree": 1, "disagree": 0}, "mean_difference": 0.302, "mean_absolute_difference_as_percent_of_the_mean_size": 8.4, "mean_absolute_difference_in_changes_between_members_as_percent_of_their_mean_size": 21.9}, "HSE06+D3(BJ) against r²SCAN+rVV10": {"on_each_member's_sign": {"agree": 2, "disagree": 0}, "on_each_pair's_order": {"agree": 1, "disagree": 0}, "mean_difference": 0.465, "mean_absolute_difference_as_percent_of_the_mean_size": 13.0, "mean_absolute_difference_in_changes_between_members_as_percent_of_their_mean_size": 29.6}}}]}